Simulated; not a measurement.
{"formula": "Ca4In5Sn2", "space_group": "P2/m", "property": "Bader charges", "method": {"name": "r²SCAN, with Bader's analysis of the density", "program": "our DFT code", "known_error": "In our tests on over 100 crystals, our DFT code's and VASP's mean charges of an element differed by 0.01 e in the median, and by about 0.3 e at most, in perchlorates, where our DFT code's match a calculation with all the electrons."}, "notes": ["Sites are numbered by element in the order of the structure's list, and are given only where an element's atoms differ by 0.05 e or more.", "A Bader charge is not an oxidation state: in a salt it's usually smaller, and in an alloy it also counts how the atoms share the space.", "Our own script averages the atoms' charges, and gives any maximum of the density on a bond between two like atoms of a non-metal or metalloid to those atoms.", "Electrons between the atoms, as in an electride, count as an atom's unless the density has a maximum there.", "The values leave out spin–orbit coupling."], "values": {"mean_charges_e": {"Ca": 1.3, "In": -0.68, "Sn": -0.89}, "charges_of_unlike_sites_e": {"In1": -0.57, "In2": -0.69, "In3": -0.74}, "mean_basin_volumes_Å3": {"Ca": 15.4, "In": 34.2, "Sn": 34.1}}, "structure": {"cell": {"a": 8.278, "b": 3.496, "c": 10.429, "beta": 94.82}, "sites": [["Ca", "2m", 0.2168, 0, 0.5553], ["Ca", "2m", 0.3283, 0, 0.1102], ["In", "1b", 0, 0.5, 0], ["In", "2n", 0.0496, 0.5, 0.2927], ["In", "2n", 0.3053, 0.5, 0.8375], ["Sn", "2n", 0.4409, 0.5, 0.364]], "relaxed_in": "r²SCAN", "starting_structure": "a calculated one from the Alexandria database"}, "ground_state": {"method": "r²SCAN", "program": "our DFT code", "energy_above_hull_meV_per_atom": 146, "magnetic_order": "none"}, "run_times": {"this_property": ["Our DFT code, r²SCAN single point with Bader charges (11 atoms, 280 k-points): 10 s on 16 vCPUs (AMD EPYC)."]}}